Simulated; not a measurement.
{"formula": "Li2ZnSnSe4", "space_group": "Pc", "property": "relaxed structure and ground state", "method": {"name": "LDA", "program": "dft", "in_general": "The crystal is relaxed with density functional theory in a plane-wave PAW code, using LDA, the local density approximation, with spin. DFT starts from a learned potential's guess (PET-MAD or PET-OMat) where that lies near the starting structure, and from the starting structure too where the guess goes far. A few collinear magnetic orders are tried wherever a moment survives, and the relaxation keeps the starting symmetry unless such an order lowers it. All this is at 0 K, for perfectly ordered crystals, without zero-point energy, spin–orbit coupling, a Hubbard U or long-range dispersion forces.", "caveats": ["Its PAW files were made for PBE, and in tests two programs' LDA formation energies typically differed by 0.01 eV per atom, and by 0.02 in oxides."]}, "structure": {"cell": {"a": 6.596, "b": 6.93, "c": 10.502, "beta": 128.87}, "sites": [["Li", "2a", 0, 0.1591, 0], ["Li", "2a", 0.2541, 0.3351, 0.7569], ["Zn", "2a", 0.7464, 0.326, 0.2514], ["Sn", "2a", 0.4987, 0.1717, 0.503], ["Se", "2a", 0.1129, 0.1818, 0.501], ["Se", "2a", 0.3762, 0.331, 0.2474], ["Se", "2a", 0.6299, 0.1721, 0.0078], ["Se", "2a", 0.8754, 0.3456, 0.7552]], "relaxed_in": "LDA", "starting_structure": "a measured one from the Crystallography Open Database", "before_relaxation": {"space_group": "Pc", "cell": {"a": 6.685, "b": 7.03, "c": 10.671, "beta": 128.74}, "sites": [["Li", "2a", 0, 0.159, 0], ["Li", "2a", 0.262, 0.3307, 0.766], ["Zn", "2a", 0.7396, 0.3249, 0.248], ["Sn", "2a", 0.4905, 0.1733, 0.4991], ["Se", "2a", 0.1115, 0.1819, 0.4969], ["Se", "2a", 0.3713, 0.329, 0.2493], ["Se", "2a", 0.6181, 0.165, 0.0036], ["Se", "2a", 0.8616, 0.343, 0.7473]]}}, "values": {"volume_Å3_per_atom": 23.36, "density_g_per_cm3": 4.57, "formation_energy_eV_per_atom": -0.785, "band_gap_eV": 1.52, "least_direct_gap_eV": 1.52, "magnetic_order": "none"}, "measured": ["Measured at an unlisted temperature: a = 6.685 Å, b = 7.030 Å, c = 10.671 Å and β = 128.74° (Zhang et al., Dalton Transactions, 2015; COD 7035178). The relaxed volume is 4.5% smaller. In the measured cell, the relaxed fractional coordinates put every atom within 0.10 Å of its measured place."], "notes_on_the_results": {"notes": ["Relaxed Li₂ZnSnSe₄: space group Pc, 16 atoms in the primitive cell, 23.36 Å³ per atom, 4.57 g/cm³", "Neighbours: Li1 and Li2 have 4 Se at 2.47 to 2.51 Å [LiSe₄ tetrahedron, angles 106 to 114°]. Zn has 4 Se (1 at 2.40, 1 at 2.41 and 2 at 2.42 Å) [ZnSe₄ tetrahedron, angles 106 to 114°]. Sn has 4 Se (2 at 2.52 and 2 at 2.53 Å) [SnSe₄ tetrahedron]. Se1, Se2, Se3 and Se4 have 1 Zn at 2.40 to 2.42 Å, 2 Li at 2.47 to 2.51 Å and 1 Sn at 2.52 to 2.53 Å. The shortest Li–Zn distance is 3.93 Å and Li–Sn 3.97 Å.", "Formation energy: −0.785 eV per atom, from bcc Li (space group Im-3m), hcp Zn (space group P6_3/mmc), white Sn (space group I4_1/amd; LDA puts this form 18 meV per atom lower than grey Sn) and trigonal Se (space group P3_121).", "Magnetism: no moments survive from a start with parallel spins.", "Band gap (LDA): 1.52 eV, direct, at Γ."]}, "run_times": {"this_calculation": ["LDA single point, 2 runs (16 atoms): 18 s (36 k-points, spin-polarised) and 56 s (96 k-points) on 4 vCPUs.", "LDA relaxation (16 atoms, 36 k-points, 5 steps): 25 s on 4 vCPUs (AMD EPYC).", "LDA single point with band energies (16 atoms, 36 k-points, bands at 84 k-points): 12 s on 16 vCPUs (AMD EPYC).", "LDA single point with band energies (16 atoms, 36 k-points, bands at 5 k-points): 31 s on 4 vCPUs (Intel Xeon).", "Together these used 12 vCPU-minutes."]}}